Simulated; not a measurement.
{"step": "RuO(EtCp)* → RuO* + (EtCp)*", "abbreviations": {"EtCp": "ethylcyclopentadienyl, C7H9"}, "face": "Ru(10-15)", "about": "Part of a network of reactions for the thermal atomic layer deposition of Ru on itself. The slab was cut from the crystal at rev-vdW-DF2's lattice (a = 2.711, c = 4.276 Å), and is 7.2 Å thick, with its lowest 50% of atoms held. It has narrow (0001) terraces, between steps of both close-packed sorts. In rev-vdW-DF2's tests of this slab with Cl, CO and an adatom, a finer k-mesh than the energies' moved an energy of adsorption by up to 0.01 eV (0.6%), a wider cell (where the site was the same) by 0.01 eV (0.6%), and more held layers by 0.13 eV (7.0%), where the percentages are of those energies' mean size.", "method": "Plane-wave PAW DFT in our DFT code. rev-vdW-DF2 made the structures and vibrations, from starts that learned potentials proposed, and r²SCAN+rVV10, optB88-vdW and RPBE are single points on those structures. optB88-vdW is close kin to rev-vdW-DF2, so their agreement shows little, and RPBE has no dispersion, so it binds large fragments too weakly. A star marks what is adsorbed. Each fragment is alone in its cell on a clean face, where a film that grows is crowded and rough. Energies are electronic, with no zero-point energy unless they say so. The slab is Ru80, with its lowest 40 atoms held, in a cell of 1.35 nm² by 25 Å, with a dipole correction. Its k-mesh is 2×2 shifted for structures and 3×3 for energies, which are extrapolated from a Gaussian smearing of 0.2 eV. Each energy had a search for lower electronic states. rev-vdW-DF2's also tested for a magnet, and the other methods have spin only where it found one. Wavenumbers are with the slab held still, so by the reduced mass the stretch of a bond to one of its atoms is too low, by up to about half where that atom is much the lighter. Reactants and products are each at their lowest found, and apart, from runs that aren't among those timed here. Atoms count as bonded within 1.22 times the sum of their covalent radii plus 0.1 Å, and hollows of different stacking aren't told apart.", "search": "The learned potential PET-MAD began 32 scans, and refined the lowest, which it also tried at 24 other places. Another learned potential climbed from 32 copies of the lowest tops. DFT tried 1 of the lowest paths, and a lower one may exist. Moves between sites and conformers are taken to be faster than the step. One calculator jumped between all these structures, which is the likely cause of any warning on its trajectory's energy.", "known_errors": ["Against 15 barriers of small molecules on Ru, Rh, Ir and NiAl, derived from measurements (three are those of functionals that match molecular beams, one of them RPBE), the mean absolute error was 0.41 eV (46% of the mean size) in rev-vdW-DF2, 0.50 (55%) in r²SCAN+rVV10, 0.35 (39%) in optB88-vdW and 0.16 (18%) in RPBE. On average rev-vdW-DF2 put the 7 from the gas 0.56 eV (77%) too low, the 5 splittings on the surface 0.29 eV (31%) too low and the 3 recombinations 0.28 eV (22%) too high. In rev-vdW-DF2, 29 differences between them of over 0.2 eV (0.87 on average) were 58% off, and 86% had the right sign. So rev-vdW-DF2 missed our pass mark (0.2 eV and 25%, with differences under 50% off and 85% right in sign). RPBE met it. Trends between faces are barely tested. No measured case had a halogen, a precursor or a large ligand, or was on Mo or a silicide.", "In all 26 whole reactions that were checked against tabulated enthalpies (of metal halides, carbonyls and RuO₄), all four methods put the way from the gaseous precursor to the film too far uphill, by a mean 1.6 to 1.9 eV a molecule (47% to 57% of the mean size). Their spread doesn't show this error, and how it's shared among the steps is unknown.", "A random 162 steps were searched again on PET-MAD alone, about three times as hard and from another seed. In rev-vdW-DF2 its top was over 0.1 eV lower (about 14% of a typical barrier) in 24, and that much higher in 11. Only 10 of the lower ones were converged saddles that lead to the products, and those were at most 0.5 eV lower.", "As a test of the program alone, VASP made r²SCAN+rVV10 single points on the same structures for 1099 steps of smaller fragments without spin. Its barriers differed from our DFT code's by a mean 0.004 eV (0.6% of their mean size), and by at most 0.03."], "outcome": "The top is a saddle that was converged on DFT's forces, with a negative curvature along its mode. DFT relaxations from its two sides gave the structures before and after it. Those could stop at 0.05 eV/Å, so either may be a shelf and no true minimum.", "top_above_the_reactants_eV": {"rev-vdW-DF2": 0.33, "r²SCAN+rVV10": 0.39, "optB88-vdW": 0.13, "RPBE": 0.18, "range": "0.26 eV, 101% of their mean size (0.26 eV without RPBE)"}, "reaction_energy_eV": {"rev-vdW-DF2": -0.39, "r²SCAN+rVV10": -0.37, "optB88-vdW": -0.49, "RPBE": -0.63, "range": "0.26 eV, 55% of their mean size (0.12 eV without RPBE)", "signs": "agree"}, "rates": {"about": "By transition-state theory, at kT/h over the highest in free energy of the top and the two sides, with no tunnelling, diffusion or count of equivalent paths. Where two fragments meet, a constant is per site, and is to be multiplied by both coverages. The adsorbate's atoms vibrate harmonically on a rigid slab, with imaginary modes and those under 50 cm⁻¹ raised to that, which understates the entropy of what is loosely bound.", "°C": [200, 300, 400], "forward": {"rev-vdW-DF2_zero_point_change_to_the_top_eV": 0.05, "rev-vdW-DF2_prefactor_over_the_top_at_300_°C_per_s": "8.7e+12", "log10_rate_constant_per_s": {"rev-vdW-DF2": [8.8, 9.6, 10.1], "r²SCAN+rVV10": [8.2, 9.0, 9.7], "optB88-vdW": [10.9, 11.3, 11.6], "RPBE": [10.4, 10.9, 11.2], "range": [2.7, 2.3, 1.9], "range_without_RPBE": [2.7, 2.3, 1.9]}}, "backward": {"rev-vdW-DF2_zero_point_change_to_the_top_eV": -0.03, "rev-vdW-DF2_prefactor_over_the_top_at_300_°C_per_s": "5.0e+12", "log10_rate_constant_per_s": {"rev-vdW-DF2": [5.3, 6.6, 7.6], "r²SCAN+rVV10": [4.9, 6.3, 7.3], "optB88-vdW": [6.4, 7.5, 8.3], "RPBE": [4.4, 5.9, 6.9], "range": [2.0, 1.6, 1.4], "range_without_RPBE": [1.5, 1.2, 1.0]}}}, "in_rev-vdW-DF2": {"apart": {"RuO(EtCp)*": "Ru to 5 Ru; H to 1 Ru; C to 1 Ru (×4); C to 2 Ru; O to 2 Ru", "RuO*": "Ru to 5 Ru; O to 2 Ru", "(EtCp)*": "C to 1 Ru (×4); C to 2 Ru"}, "along_the_path": {"before": {"eV_against_the_top_on_the_structures_mesh": -0.15, "parting_Ru1–C10_Å": 2.18, "bonded": "Ru to 5 Ru; C to 1 Ru (×4); O to 2 Ru"}, "top": {"eV_against_the_top_on_the_structures_mesh": 0.0, "parting_Ru1–C10_Å": 2.59, "bonded": "Ru to 5 Ru; C to 1 Ru (×5); O to 2 Ru"}, "after": {"eV_against_the_top_on_the_structures_mesh": -0.04, "parting_Ru1–C10_Å": 3.11, "bonded": "Ru to 5 Ru; C to 1 Ru (×5); O to 2 Ru"}}, "at_the_top": {"bonds_to_the_slab_Å": {"Ru1–Ru(s)": [2.44, 2.46, 2.62, 2.96, 2.98], "C9–Ru(s)": [2.27], "C10–Ru(s)": [2.51], "C12–Ru(s)": [2.17], "C14–Ru(s)": [2.29], "C16–Ru(s)": [2.18], "O18–Ru(s)": [2.0, 2.0]}, "own_bonds_Å": {"C2–C6": 1.52, "C6–C9": 1.51, "C9–C10": 1.49, "C10–C12": 1.45, "C12–C14": 1.43, "C9–C16": 1.45, "C14–C16": 1.47, "Ru1–O18": 1.99}, "bader_charge_e": -0.93, "bader_charges_e": {"Ru1": 0.3, "C2": 0.02, "C6": 0.07, "C9": -0.09, "C10": -0.15, "C12": -0.12, "C14": -0.1, "C16": -0.13, "O18": -0.91}, "work_function_eV": {"clean": 4.87, "with_it": 4.33}, "d_band_centre_of_the_bonded_atoms_when_clean_eV": -1.44, "largest_move_of_a_slab_atom_Å": 0.17, "wavenumbers_cm-1": "60i 67 80 91 101 121 146 168 206 212 271 295 360 364 387 392 452 535 564 642 712 733 748 753 778 830 880 938 951 983 1017 1032 1034 1131 1154 1221 1246 1295 1309 1340 1353 1374 1396 1414 1427 2843 2873 2875 2928 2958 3002 3061 3099 3122", "structure_Å": "Ru1 0.00 0.00 0.71; C2 -0.08 -3.50 2.49; H3 0.42 -4.21 3.16; H4 0.43 -2.52 2.57; H5 0.08 -3.85 1.45; C6 -1.57 -3.40 2.81; H7 -2.04 -4.39 2.67; H8 -1.69 -3.15 3.88; C9 -2.36 -2.38 2.02; C10 -2.01 -0.93 2.06; H11 -1.10 -0.58 2.60; C12 -3.23 -0.16 2.11; H13 -3.31 0.86 2.47; C14 -4.30 -1.06 1.81; H15 -5.36 -0.80 1.83; C16 -3.80 -2.43 1.86; H17 -4.42 -3.28 2.15; O18 1.88 0.23 1.33; Ru(s) 1.08 0.16 -1.67; Ru(s) -1.33 1.40 -0.82; Ru(s) -0.98 -1.55 -0.90; Ru(s) 2.35 1.72 0.08; Ru(s) 2.66 -1.11 0.07; Ru(s) -2.96 -2.97 -0.08; Ru(s) -3.21 -0.32 -0.06"}}, "notes_on_the_results": {"doubts": ["RuO(EtCp)* has a ring that lies on the slab, and holds its Ru by only one carbon, so it's well on the way to splitting."]}, "run_times": ["a search for a fragment's poses with the learned potential PET-MAD (98 atoms): 1,183 s on 16 vCPUs (Intel Xeon).", "a search for a step's saddles with the learned potential PET-MAD (98 atoms): 1,680 s on 16 vCPUs (Intel Xeon).", "rev-vdW-DF2 search for a saddle and its ends in our DFT code, with the learned potential PET-MAD choosing the steps, 2 runs (98 atoms): 919 to 2,436 s each on 16 vCPUs (Intel Xeon).", "rev-vdW-DF2 relaxation of a slab in our DFT code (80 atoms): 45 s on 16 vCPUs (AMD EPYC).", "rev-vdW-DF2 single point on a slab in our DFT code, with a search for lower electronic states, 3 runs (80 to 98 atoms): 31 to 615 s each on 16 vCPUs (AMD EPYC).", "r²SCAN+rVV10 single point on a slab in our DFT code, with a search for lower electronic states, 2 runs (80 to 98 atoms): 170 to 249 s each on 16 vCPUs (AMD EPYC).", "optB88-vdW single point on a slab in our DFT code, with a search for lower electronic states, 2 runs (80 to 98 atoms): 45 to 82 s each on 16 vCPUs (AMD EPYC).", "RPBE single point on a slab in our DFT code, with a search for lower electronic states, 2 runs (80 to 98 atoms): 39 to 146 s each on 16 vCPUs (AMD EPYC, Intel Xeon).", "searches for saddles and their ends with a learned potential, and not DFT (98 atoms): 60 s on one shared H100.", "rev-vdW-DF2 force constants of an adsorbate by finite differences in our DFT code, 3 runs (98 atoms): 994 to 1,690 s each on 16 vCPUs (AMD EPYC, Intel Xeon)."]}